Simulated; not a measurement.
{"film": "amorphous In–Ga–Zn oxide (In:Ga:Zn = 2:1:2)", "defect": "an oxygen vacancy", "method": "Plane-wave PAW DFT in VASP 6.6.1, with the potentials In_d, Ga_d_GW, Zn, O and H, at 450 eV, in a periodic amorphous cell of about 72 metal atoms, made self-consistent at the one k-point (¼, ¼, ¼). Each run begins with a rough one in PBEsol, which in a charged cell gives a BRMIX warning, as it starts from neutral atoms. Every run is a single point at a structure that r²SCAN relaxed in our DFT code, in a cell that a learned potential had quenched. A defect's structure is a minimum from a search about one site. It needn't be the lowest there, nor its charge the stable one. The cell has one defect for about 100 O, and a uniform background cancels any charge. Its O are matched to the perfect film's by the least movement, which also names any vacant site, and a distance from the defect is from the nearest of that site and its H. r²SCAN and LAK are meta-GGAs, and HSE06 is a screened hybrid. A quadrupole coupling, as NMR sees it, is C_Q = eQV_zz/h, where V_zz is the largest principal value in size of the electric field gradient at the nucleus, with the atoms at rest and no spin. η is that tensor's asymmetry, from 0 to 1, and near 1 the sign of C_Q means little. Q is 2.85783 for ²H, −25.58 for ¹⁷O, 772 for ¹¹⁵In, 107 for ⁷¹Ga and 122 for ⁶⁷Zn, in mb (Pyykkö, Mol. Phys. 116, 1328, 2018), the last good to 8%. The cores are frozen, so their polarisation is left out. The atoms described are any H, any hydroxyl's O, the nearest metal to any H on metal and, where electrons are trapped, the nearby metal or pair of metals whose spheres gain most s electrons in r²SCAN. Beside an H, those must also match the metals that hold the electrons in our DFT code. If that leaves no O or no metal, the most changed one is added, which is that within 4 Å whose 1s level the defect moves most, up or down. In, Ga and Zn count as bonded to O within 2.65, 2.35 and 2.5 Å, and to H within 2.45, 2.2 and 2.25, and H to O within 1.3.", "film's_making": "The film is modelled by 7 cubic, periodic and stoichiometric cells of 161 atoms, with no surface and no hydrogen of their own. A learned potential cooled each from a melt, at 10 K/ps from 1,900 to 700 K, at no pressure. 1 more of this film's cells was dropped for beginning to crystallise. r²SCAN relaxed the cells to zero pressure, though a cube keeps a shear stress of about 1 GPa, and aged them: it put a vacancy (neutral, and +2) or a proton at each O, or a hydride beside each metal atom, relaxed, undid that and relaxed again, and kept any form that was over 0.04 eV lower with no O–O or metal–metal bond. A wider search can still find lower ones. A sputtered or ALD film isn't made so, and its structure may differ.", "known_errors": "Against PySCF's r²SCAN with all electrons in 11 small molecules, the gradients at In, Ga and Zn were on average 10 to 12% too small with the usual potentials, and 2 to 4% with semicore ones, which free the next s and p shells. With either they were about 4% too small at O, and 3% too large at H. In four cells of amorphous InGaZnO₄, semicore potentials raised In's by 10%, Ga's by 9% and Zn's by 4%. No value here is corrected for that. In five defects' cells with the usual potentials, a cutoff of 600 eV or four k-points moved an element's in r²SCAN by under 1% on average. No larger cell was tried, and no second code has repeated a film.", "lab_check": "Against seven measured couplings of Zn, Ga and O in crystalline oxides and hydroxides, r²SCAN's median miss was 20%, which misses our bar of 15%, LAK's 20% and HSE06's 18%. r²SCAN's were 20 to 26% too small at three Ga, 43% at the one Zn, and up to 17% too large at three O. With semicore potentials, which we tried afterwards, its median miss was 18%. We found none at In or H, or in a film.", "series": "Quadrupole couplings: oxygen vacancies in amorphous In–Ga–Zn oxide (In:Ga:Zn = 2:1:2)", "cell": {"name": "cell 7, site 113", "atoms_with_no_defect": "In28 Ga14 Zn28 O91", "side_Å": 12.69, "film's_density_g/cm³": 6.03}, "charge": "0", "metals_about_the_vacant_site_in_the_perfect_film": "InGaZn", "atoms_within_4_Å_of_the_defect_or_described_below,_by_their_numbers_in_this_cell,_xyz_in_Å": "the vacant site: 0.00 0.00 0.00; Ga 41: 1.54 0.80 0.10; Zn 66: -0.46 1.27 -1.24; Zn 44: 0.46 -1.00 2.37; O 136: -1.59 -0.96 1.96; O 124: -2.35 0.99 -0.97; O 116: 2.16 -0.12 1.69; In 21: -1.48 -2.48 0.40; O 119: 2.66 0.22 -1.36; O 95: -0.07 0.61 -3.07; O 115: -0.11 -3.06 -1.20; O 113: 2.39 2.33 0.87; O 91: 0.18 -2.90 1.89; O 123: -1.81 2.93 1.18; Ga 36: -3.11 1.91 0.38; O 93: -3.20 -1.83 -0.68; Zn 67: 1.87 -2.90 -1.56; O 86: -0.82 3.26 -1.75; In 12: 1.92 0.83 -3.20; In 15: -3.31 -0.32 -2.21", "nuclei": [{"nucleus": "¹⁷O of atom 119", "is": "the most changed O within 4 Å", "neighbours_(and_how_many_O_each_metal_has)": "Ga at 1.93 Å (3 O), In at 2.06 Å (5 O), In at 2.08 Å (4 O)", "from_the_defect_Å": 2.99, "in_the_perfect_film": "Ga at 1.86 Å (4 O), In at 2.09 Å (4 O), In at 2.10 Å (6 O)", "moved_from_there_Å": 0.09, "in_the_perfect_film_in_r²SCAN": {"C_Q_MHz": 6.06, "η": 0.36}, "C_Q_MHz": {"r²SCAN": 5.44, "LAK": 5.03, "HSE06": 5.69}, "η": {"r²SCAN": 0.23, "LAK": 0.26, "HSE06": 0.22}}, {"nucleus": "⁷¹Ga of atom 41", "is": "a metal with a share of the trapped electrons", "neighbours": "O at 1.92, 1.93 and 1.94 Å; nearest metal Zn at 2.45 Å", "from_the_defect_Å": 1.74, "in_the_perfect_film": "O at 1.83, 1.86, 1.87 and 1.88 Å; nearest metal Zn at 2.98 Å", "moved_from_there_Å": 0.4, "s_electrons_gained_in_r²SCAN": 0.13, "in_the_perfect_film_in_r²SCAN": {"C_Q_MHz": 16.5, "η": 0.42}, "C_Q_MHz": {"r²SCAN": -23.8, "LAK": -24.9, "HSE06": -25.4}, "η": {"r²SCAN": 0.33, "LAK": 0.33, "HSE06": 0.33}}, {"nucleus": "⁶⁷Zn of atom 66", "is": "a metal with a share of the trapped electrons", "neighbours": "O at 1.94, 1.99 and 2.09 Å; nearest metal Ga at 2.45 Å", "from_the_defect_Å": 1.84, "in_the_perfect_film": "O at 1.92, 1.93, 1.98 and 2.05 Å; nearest metal Ga at 3.06 Å", "moved_from_there_Å": 0.32, "s_electrons_gained_in_r²SCAN": 0.07, "in_the_perfect_film_in_r²SCAN": {"C_Q_MHz": 23.9, "η": 0.28}, "C_Q_MHz": {"r²SCAN": 16.2, "LAK": 16.9, "HSE06": 17.2}, "η": {"r²SCAN": 0.89, "LAK": 0.9, "HSE06": 0.94}}], "other_atoms_within_4_Å": {"columns": "the atom (and its neighbours), its distance from the defect in Å, C_Q in MHz in the perfect film in r²SCAN, the same here in r²SCAN, LAK and HSE06, and η here in r²SCAN", "rows": ["Zn 44 (4 O) 2.61 35.0 21.2 21.7 21.4 0.50", "O 136 (InGaZn, was InGaZn2) 2.70 -3.83 4.68 -4.43 4.91 0.99", "O 124 (InGaZn) 2.73 4.88 5.49 5.10 5.70 0.49", "O 116 (GaZn3) 2.74 3.41 -3.93 -3.78 -3.96 0.87", "In 21 (5 O) 2.91 253 210 208 223 0.19", "O 95 (In2Zn) 3.13 5.57 5.25 4.75 5.56 0.28", "O 115 (InZn3) 3.28 -2.54 -2.79 -2.60 -3.00 0.39", "O 113 (Ga2Zn2) 3.45 -4.20 -2.45 -2.32 -2.65 0.72", "O 91 (InZn3) 3.47 -1.69 -2.22 -2.09 -2.32 0.36", "O 123 (In2Ga) 3.64 5.66 5.75 5.35 6.01 0.29", "Ga 36 (4 O) 3.67 15.2 17.6 17.7 18.4 0.43", "O 93 (In4) 3.75 -3.66 -3.03 -2.86 -3.20 0.33", "Zn 67 (4 O) 3.79 19.4 22.9 23.5 23.7 0.88", "O 86 (In2GaZn) 3.79 -2.44 -2.92 -2.85 -3.00 0.19", "In 12 (4 O) 3.82 172 210 207 224 0.52", "In 15 (6 O) 4.00 -162 -172 -171 -181 0.66"]}, "run_times": ["r²SCAN ground state, with core levels and field gradients, in VASP, 2 runs (160 to 161 atoms): 601 to 686 s each on 16 vCPUs (AMD EPYC, Intel Xeon).", "LAK ground state, with core levels and field gradients, in VASP (160 atoms): 974 s on 16 vCPUs (AMD EPYC).", "HSE06 ground state, with core levels and field gradients, in VASP (160 atoms): 3,824 s on 16 vCPUs (Intel Xeon)."]}